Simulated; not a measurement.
{"formula": "TiNb14Mo", "space_group": "Cmmm", "property": "magnetic ground state among collinear orders", "method": {"name": "r²SCAN", "program": "dft", "known_error": "On metals with no moment on V to Ni or in an f shell in our tests, it told rightly whether a magnet has a net moment or is an antiferromagnet in 4 of 7, gave moments to 7 of 18 that have no magnetic order, and made weak magnets' moments several times too large. Its competing phases and elements may have used any of our builds. Put on one zero, their energies agreed within 0.13 meV per atom in nine of ten, but about one magnetic run in fifty ended in another state."}, "notes": ["The moments are spins alone, and a site's is that within a sphere whose radius is about 0.4 of its atom's shortest bond.", "A label such as Nb3 counts that element's sites, in the structure's order."], "caution": "Some of these results are doubtful; see the notes after them.", "structure": {"cell": {"a": 6.589, "b": 9.285, "c": 9.299}, "sites": [["Ti", "2a", 0, 0, 0], ["Nb", "2c", 0.5, 0, 0.5], ["Nb", "2d", 0, 0, 0.5], ["Nb", "4e", 0.25, 0.25, 0], ["Nb", "4f", 0.25, 0.25, 0.5], ["Nb", "8n", 0, 0.2455, 0.2469], ["Nb", "8o", 0.2569, 0, 0.2445], ["Mo", "2b", 0.5, 0, 0]], "relaxed_in": "r²SCAN", "starting_structure": "a calculated one from the Alexandria database"}, "values": {"magnetic_order": "antiferromagnetic", "kind_of_order_is_decided_in_this_method": false, "net_moment_μB_per_formula_unit": 0.0, "site_moments_μB": {"Ti": [0.38, -0.38], "Nb3": [0.07, -0.07], "Nb6": [0.03, -0.03], "Mo": [0.04, -0.04]}, "list_of_orders": [{"order": "the ground state's order (spins opposed in all of the Ti–Ti pairs at 9.30 Å)", "energy_meV_per_magnetic_atom": -2.4}, {"order": "parallel spins", "energy_meV_per_magnetic_atom": 0}, {"order": "no moments", "energy_meV_per_magnetic_atom": 8.2}]}, "ground_state": {"method": "r²SCAN", "program": "dft", "energy_above_hull_meV_per_atom": 11}, "notes_on_the_results": {"notes": ["By their coarse meshes of k-points, the list's energies can be several meV off.", "The magnetic order is undecided, since the lowest states are too close to rank with confidence. One of them has a net moment of 0.8 μB per formula unit, and the values are for another. Spins are parallel out to 6.59 Å, and opposed in half of the Ti–Ti pairs at 9.29 Å and in all at 10.90 Å. The spins form alternating (001) layers, 9.3 Å apart. DFT often gives a metal weak moments that the real one lacks, so this one's may not be real.", "This is the lowest state found from seven collinear starts. The list's distances and energies, per Ti, are from rougher runs with fewer k-points, on the structure relaxed from parallel spins. With the two compared states relaxed and with the full k-points, this state lies 0.5 meV per Ti below parallel spins."]}}